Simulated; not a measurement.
{"formula": "SrPb2UO8", "space_group": "Cmmm", "property": "spin–orbit splittings at the band edges", "method": {"name": "r²SCAN with spin–orbit coupling", "program": "dft", "known_error": "In our tests on 11 semiconductors with no atom heavier than tellurium, r²SCAN's split-off energies were typically 5% under the measured ones (in Carrier and Wei, arXiv:cond-mat/0403409), while its gaps are usually too narrow, and its spin splittings have had only one test against measurement (Sakano et al., arXiv:1205.3005)."}, "notes": ["The bands, and so the gap, were made self-consistent with spin–orbit coupling, with no atom moved.", "The crystal has an inversion, which with time reversal keeps every level twofold, so no band's spins are split.", "Coordinates of k are in the reciprocal axes of the conventional cell.", "The remaining notes are on the crystal's structure and ground state.", "Where empty 5f levels set the gap, that in r²SCAN can be far narrower than a hybrid functional's, and we haven't tested it against measurement.", "With spin–orbit coupling a gap in r²SCAN is usually too narrow, so it needn't be nearer the real one than the gap without."], "caution": "Some of these results are doubtful; see the notes after them.", "values": {"r²SCAN_gap_without_the_coupling_eV": 1.31, "r²SCAN_gap_with_the_coupling_eV": 1.2, "valence_top_at": "Γ", "conduction_bottom_at": "near k = (0.44, 0, 0)", "valence_spin_splitting_meV": 0, "valence_spin_splitting_coefficient_α_eV_Å": 0, "conduction_spin_splitting_meV": 0, "conduction_spin_splitting_coefficient_α_eV_Å": 0}, "structure": {"cell": {"a": 7.231, "b": 7.432, "c": 6.866}, "sites": [["Sr", "2a", 0, 0, 0], ["Pb", "4l", 0, 0.5, 0.2504], ["U", "2d", 0, 0, 0.5], ["O", "4i", 0, 0.322, 0], ["O", "4j", 0, 0.3079, 0.5], ["O", "8o", 0.1926, 0, 0.2907]], "relaxed_in": "r²SCAN", "starting_structure": "a calculated one from the Alexandria database"}, "ground_state": {"method": "r²SCAN", "program": "dft", "energy_above_hull_meV_per_atom": 112, "magnetic_order": "none"}, "notes_on_the_results": {"notes": ["Without the coupling, the valence edge at Γ has three levels within 273 meV. With it, the second pair of levels there lies 103 meV lower than the first, and the third 431 meV lower. The closest fit to one threefold level has a split-off energy of 286 meV. That doesn't count as a value, since without the coupling another level lies only 52 meV beyond them, and may be among those pairs.", "Without the coupling, the conduction edge isn't a threefold level that lies clear of the other bands, so it gets no split-off energy."]}, "run_times": {"this_property": ["r²SCAN+SOC single point with band energies (12 atoms, 60 k-points, with a search for the band edges over many further k-points): 13 s on 16 vCPUs (Intel Xeon)."]}}